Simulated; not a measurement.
{"formula": "BaPdSb2", "space_group": "Cmcm", "property": "surface energy and work function", "of": {"face": "(0 0 1)", "termination": "BaPdSb2, with BaPdSb2 at 2.46 Å beneath it as cut"}, "method": {"name": "r²SCAN+rVV10 on a slab", "program": "dft", "known_error": "In our r²SCAN tests, work functions were 0.2 eV too low on average and up to 0.7 (37 faces of 16 crystals), and five elements' mean surface energies within 21% of measurement; compounds' are untested."}, "notes": ["The surface stress is rough: in our test on one face of a metal, it went from 0.8 to 1.9 N/m with the mesh and the thickness.", "The cut breaks 13.2 Ba–Sb (3.62 to 3.67 Å), 8.8 Ba–Pd (3.78 Å), 4.4 Pd–Sb (2.72 Å) and 2.2 Sb–Sb (2.93 Å) bonds per nm², for the two new faces together.", "The slab is bare and stoichiometric. A learned potential (PET-OMat) chose its cut and starting positions, from which r²SCAN+rVV10 relaxed it. A reconstruction may have been missed, and no other thickness was tried.", "The values leave out spin–orbit coupling."], "structure": {"cell": {"a": 4.911, "b": 18.561, "c": 4.913}, "sites": [["Ba", "4c", 0, 0.1069, 0.25], ["Pd", "4c", 0, 0.3132, 0.25], ["Sb", "4c", 0, 0.4572, 0.25], ["Sb", "4c", 0, 0.7495, 0.25]], "relaxed_in": "r²SCAN+rVV10", "starting_structure": "a calculated one from the Materials Project", "slab": {"atoms": 24, "thickness_A": 14.7, "surface_cell": {"a": 4.91, "b": 9.6, "gamma": 104.8}}}, "values": {"surface_energy_J_per_m2": 0.74, "work_function_eV": 3.7, "tensile_surface_stress_averaged_over_directions_N_per_m": 0.8, "outer_atoms_move_out_from_slab_middle_A": {"Ba": -0.06, "Pd": -0.3, "Sb": -0.01}}, "ground_state": {"method": "r²SCAN+rVV10", "program": "dft", "energy_above_hull_meV_per_atom": 0, "magnetic_order": "none"}, "run_times": {"this_property": ["The learned potential PET-OMat, first guess at the structure, which DFT may not use (8 atoms): 7 s on 4 vCPUs (Intel Xeon).", "The learned potential PET-OMat, screening and relaxations of candidate slabs, 3 runs (at most 112 atoms): from 24 s (1 face) to 1.7 min (13 faces) on 16 vCPUs (Intel Xeon), summing to 2.5 min.", "r²SCAN+rVV10 relaxation in a fixed cell, 3 runs (cell with vacuum): from 26 s (16 atoms, 64 k-points, 5 steps) to 74 s (32 atoms, 24 k-points, 4 steps) on 16 vCPUs (AMD EPYC), summing to 2.6 min.", "r²SCAN+rVV10 single point, 6 runs: from 19 s (8 atoms, 847 k-points) to 69 s (32 atoms, 48 k-points, cell with vacuum) on 16 vCPUs (AMD EPYC), summing to 3.9 min.", "Together these used 2.4 vCPU-hours.", "These runs were for 3 cuts of its faces together."]}}